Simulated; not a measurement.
{"formula": "LaY2GaC", "space_group": "P4/mmm", "property": "plasma frequency and Fermi velocity", "method": {"name": "r²SCAN", "program": "The DFT code and BoltzTraP2 26.3.1", "known_error": "In our tests on 28 metals, its plasma frequencies missed the measured ones by 13% in the median and were mostly too high, most of all in the magnets Fe and FeSn, at 1.7 and 2.6 times the measured."}, "notes": ["BoltzTraP2 interpolated the bands from 1045 irreducible k-points. The sums over the Fermi surface are at 300 K, without spin–orbit coupling. The plasma frequency is Drude's, unscreened. All electrons are taken to have one mean free path λ, which isn't calculated. Correlations that make electrons heavier are left out."], "caution": "Some of these results are doubtful; see the notes after them.", "structure": {"cell": {"a": 4.903, "c": 5.138}, "sites": [["La", "1a", 0, 0, 0], ["Y", "2e", 0, 0.5, 0.5], ["Ga", "1c", 0.5, 0.5, 0], ["C", "1b", 0, 0, 0.5]], "relaxed_in": "r²SCAN", "starting_structure": "a calculated one from the Alexandria database"}, "values": {"plasma_frequency_eV": 1.08, "rms_fermi_velocity_1e5_m_per_s": 2.17, "resistivity_times_mean_free_path_1e-16_ohm_m2": 100, "lowest_plasma_frequency_eV": 0.99, "highest_plasma_frequency_eV": 1.24, "resistivity_times_mean_free_path_along_best_axis_1e-16_ohm_m2": 78.4, "resistivity_times_mean_free_path_along_worst_axis_1e-16_ohm_m2": 116}, "ground_state": {"method": "r²SCAN", "program": "dft", "energy_above_hull_meV_per_atom": 73, "magnetic_order": "none"}, "notes_on_the_results": {"notes": ["The plasma frequency is 0.99 eV in the ab plane and 1.24 along c, with a root mean square of 1.08. On their own k-mesh, these sums have 0.23 states per eV and atom at the Fermi level.", "The resistivity times λ is 116 × 10⁻¹⁶ Ω m² in the ab plane and 78.4 along c, with a harmonic mean of 100.", "In this method it has few carriers, whose number rests on a slight overlap of the bands, so these figures are only rough."]}, "run_times": {"this_property": ["r²SCAN single point with band energies, 5 runs (5 atoms, 360 k-points): from 9 s (bands at 70 k-points) to 18 s (bands at 320 k-points) on 4 vCPUs (AMD EPYC), summing to 74 s.", "r²SCAN single point with band energies, 2 runs (5 atoms, 360 k-points): 5 s (bands at 392 k-points) and 13 s (bands at 1,045 k-points) on 16 vCPUs.", "BoltzTraP2, band interpolation and Boltzmann transport, 4 runs (5 atoms, 7 bands): from 2 s (70 irreducible k-points) to 9 s (1,045 irreducible k-points) on 4 vCPUs (Intel Xeon), summing to 16 s.", "Together these used 11 vCPU-minutes."]}}